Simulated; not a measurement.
{"material": "amorphous Ca₀.₉La₀.₁O₁.₀₅ on GaN", "family": "amorphous insulators on GaN and silicon carbide", "design": {"channel": "GaN", "host": "Ca", "guest": "La", "share": 0.1, "nitrogen": 0}, "what": "one periodic stack of partly crystallised Ca₀.₉La₀.₁O₁.₀₅ and GaN(0001), with two interfaces", "formula": "Ca50Ga120La6H18N120O68", "method": "Quenched from the melt with the learned potential PET-MAD, and partly relaxed in r²SCAN with the channel's inner planes held. The barriers use this stack's line-up, HSE06 edges for the channel, and dielectric-dependent PBE0 edges for the vibrating glass. The channel is two mirrored halves, whose backs are capped with hydrogen and face each other across a gap.", "check_against_measurements": {"summary": "Barriers for holes were compared with 18 photoemission values from three groups, mostly of simple oxides on GaN. A change of insulator within one group's values was 0.63 eV off, against 1.03 eV for predicting no change, but among the metal oxides alone it was hardly better than predicting no change. Barriers for electrons failed the same check (1.6 eV off, no better than no change), and oxynitrides, the interface's own dipole and the other properties are unchecked.", "properties": {"barrier for holes": {"bar": "missed, with an error in a change of 0.63 eV, where 0.5 was allowed and predicting no change gives 1.03", "least_change_taken_as_resolved": "0.65 eV"}}, "failed": {"barrier for electrons": "an error in a change of 1.63 eV, against a bar of 0.50 and 1.60 for predicting no change"}}, "known_limit": "Against 12 measured cases on GaN and SiC, ten of this method's conduction edges were within about 0.8 eV, as often high as low. MgO's was about 3 eV too low, and that of an oxide of Al and Ti 1.5 eV too high. So a change in the barrier for electrons between insulators was no better than predicting none.", "caveats": ["By our own rule, a cell is partly crystallised if its cations' strongest Bragg peak is over half a perfect crystal's. Glassy ones have 0.15 to 0.4 of it, and some lie between.", "The hybrid's gaps of these glasses can miss those of real films by about 2 eV either way. Silica's is 9.9 eV against a measured 8.9 (Afanas'ev and Stesmans, 2000), and MgO's barriers on GaN are 2.3 eV for holes and 0.1 for electrons, against a measured 1.2 and 2.8 (Supardan and colleagues, 2019)."], "caution": "Some of these results are doubtful; see the notes after them.", "quench_ps": 13.8, "partly_crystallised": true, "strongest_bragg_peak_of_the_cations": 0.538, "barriers_ev": {"electrons": 1.176, "holes": 0.38}, "r2scan_gap_at_one_k_point_ev": 1.617, "largest_force_left_ev_angstrom": 0.074, "structure_from_learned_potential": {"lattice_angstrom": [[9.567, 5.524, 0.0], [-9.567, 5.524, 0.0], [0.0, 0.0, 55.033]], "sites_fractional": [["Ga", 0.0138, 0.4985, 0.5121], ["Ga", 0.1573, 0.8251, 0.5124], ["Ga", 0.0108, 0.0162, 0.5121], ["Ga", 0.1691, 0.3344, 0.5035], ["Ga", 0.3442, 0.683, 0.5123], ["Ga", 0.3498, 0.1648, 0.5122], ["Ga", 0.4906, 0.4923, 0.5119], ["Ga", 0.6809, 0.8312, 0.5121], ["Ga", 0.502, 0.0013, 0.5039], ["Ga", 0.6769, 0.3497, 0.5124], ["Ga", 0.835, 0.6676, 0.5036], ["Ga", 0.8231, 0.1595, 0.512], ["N", 0.1722, 0.669, 0.499], ["N", 0.3275, 0.99, 0.4982], ["N", 0.1833, 0.1722, 0.4982], ["N", 0.3335, 0.5091, 0.4985], ["N", 0.516, 0.8392, 0.4982], ["N", 0.5057, 0.3358, 0.4989], ["N", 0.6611, 0.6573, 0.4981], ["N", 0.8387, 0.0028, 0.4991], ["N", 0.6666, 0.1758, 0.4985], ["N", 0.8487, 0.5054, 0.4981], ["N", 0.0004, 0.8419, 0.4987], ["N", 0.9947, 0.3241, 0.4982], ["Ga", 0.1674, 0.667, 0.4636], ["Ga", 0.3307, 0.9987, 0.4625], ["Ga", 0.1688, 0.1654, 0.4624], ["Ga", 0.3354, 0.5033, 0.4625], ["Ga", 0.5019, 0.8322, 0.4625], ["Ga", 0.5007, 0.3336, 0.4635], ["Ga", 0.664, 0.6655, 0.4624], ["Ga", 0.834, 0.0004, 0.4636], ["Ga", 0.6685, 0.1698, 0.4625], ["Ga", 0.8351, 0.4986, 0.4624], ["Ga", 0.0022, 0.8365, 0.4626], ["Ga", 0.9974, 0.3321, 0.4624], ["N", 0.0, 0.5, 0.451], ["N", 0.1667, 0.8333, 0.451], ["N", 0.0, 0.0, 0.451], ["N", 0.1667, 0.3333, 0.451], ["N", 0.3333, 0.6667, 0.451], ["N", 0.3333, 0.1667, 0.451], ["N", 0.5, 0.5, 0.451], ["N", 0.6667, 0.8333, 0.451], ["N", 0.5, 0.0, 0.451], ["N", 0.6667, 0.3333, 0.451], ["N", 0.8333, 0.6667, 0.451], ["N", 0.8333, 0.1667, 0.451], ["Ga", 0.0, 0.5, 0.4154], ["Ga", 0.1667, 0.8333, 0.4154], ["Ga", 0.0, 0.0, 0.4154], ["Ga", 0.1667, 0.3333, 0.4154], ["Ga", 0.3333, 0.6667, 0.4154], ["Ga", 0.3333, 0.1667, 0.4154], ["Ga", 0.5, 0.5, 0.4154], ["Ga", 0.6667, 0.8333, 0.4154], ["Ga", 0.5, 0.0, 0.4154], ["Ga", 0.6667, 0.3333, 0.4154], ["Ga", 0.8333, 0.6667, 0.4154], ["Ga", 0.8333, 0.1667, 0.4154], ["N", 0.1667, 0.6667, 0.4038], ["N", 0.3333, 1.0, 0.4038], ["N", 0.1667, 0.1667, 0.4038], ["N", 0.3333, 0.5, 0.4038], ["N", 0.5, 0.8333, 0.4038], ["N", 0.5, 0.3333, 0.4038], ["N", 0.6667, 0.6667, 0.4038], ["N", 0.8333, 1.0, 0.4038], ["N", 0.6667, 0.1667, 0.4038], ["N", 0.8333, 0.5, 0.4038], ["N", 0.0, 0.8333, 0.4038], ["N", 1.0, 0.3333, 0.4038], ["Ga", 0.1667, 0.6667, 0.3683], ["Ga", 0.3333, 1.0, 0.3683], ["Ga", 0.1667, 0.1667, 0.3683], ["Ga", 0.3333, 0.5, 0.3683], ["Ga", 0.5, 0.8333, 0.3683], ["Ga", 0.5, 0.3333, 0.3683], ["Ga", 0.6667, 0.6667, 0.3683], ["Ga", 0.8333, 1.0, 0.3683], ["Ga", 0.6667, 0.1667, 0.3683], ["Ga", 0.8333, 0.5, 0.3683], ["Ga", 0.0, 0.8333, 0.3683], ["Ga", 1.0, 0.3333, 0.3683], ["N", 0.0, 0.5, 0.3566], ["N", 0.1667, 0.8333, 0.3566], ["N", 0.0, 0.0, 0.3566], ["N", 0.1667, 0.3333, 0.3566], ["N", 0.3333, 0.6667, 0.3566], ["N", 0.3333, 0.1667, 0.3566], ["N", 0.5, 0.5, 0.3566], ["N", 0.6667, 0.8333, 0.3566], ["N", 0.5, 0.0, 0.3566], ["N", 0.6667, 0.3333, 0.3566], ["N", 0.8333, 0.6667, 0.3566], ["N", 0.8333, 0.1667, 0.3566], ["Ga", 0.0, 0.5, 0.3211], ["Ga", 0.1667, 0.8333, 0.3211], ["Ga", 0.0, 0.0, 0.3211], ["Ga", 0.1667, 0.3333, 0.3211], ["Ga", 0.3333, 0.6667, 0.3211], ["Ga", 0.3333, 0.1667, 0.3211], ["Ga", 0.5, 0.5, 0.3211], ["Ga", 0.6667, 0.8333, 0.3211], ["Ga", 0.5, 0.0, 0.3211], ["Ga", 0.6667, 0.3333, 0.3211], ["Ga", 0.8333, 0.6667, 0.3211], ["Ga", 0.8333, 0.1667, 0.3211], ["N", 0.1667, 0.6667, 0.3094], ["N", 0.3333, 1.0, 0.3094], ["N", 0.1667, 0.1667, 0.3094], ["N", 0.3333, 0.5, 0.3094], ["N", 0.5, 0.8333, 0.3094], ["N", 0.5, 0.3333, 0.3094], ["N", 0.6667, 0.6667, 0.3094], ["N", 0.8333, 1.0, 0.3094], ["N", 0.6667, 0.1667, 0.3094], ["N", 0.8333, 0.5, 0.3094], ["N", 0.0, 0.8333, 0.3094], ["N", 1.0, 0.3333, 0.3094], ["H", 0.3333, 1.0, 0.2909], ["H", 0.1667, 0.1667, 0.2909], ["H", 0.3333, 0.5, 0.2909], ["H", 0.5, 0.8333, 0.2909], ["H", 0.6667, 0.6667, 0.2909], ["H", 0.6667, 0.1667, 0.2909], ["H", 0.8333, 0.5, 0.2909], ["H", 0.0, 0.8333, 0.2909], ["H", 1.0, 0.3333, 0.2909], ["Ga", 0.9957, 0.489, 0.9971], ["Ga", 0.1686, 0.8359, 0.0062], ["Ga", 0.0001, 0.0142, 0.9975], ["Ga", 0.1853, 0.3413, 0.9973], ["Ga", 0.3313, 0.6762, 0.9985], ["Ga", 0.3273, 0.1532, 0.9976], ["Ga", 0.5019, 0.5011, 0.0064], ["Ga", 0.6652, 0.825, 0.9988], ["Ga", 0.5167, 0.0085, 0.9994], ["Ga", 0.6669, 0.3474, 0.9981], ["Ga", 0.8529, 0.6753, 0.997], ["Ga", 0.8354, 0.169, 0.0066], ["N", 0.1583, 0.6611, 0.0115], ["N", 0.3434, 0.9983, 0.0121], ["N", 0.1713, 0.1702, 0.0107], ["N", 0.3389, 0.5128, 0.012], ["N", 0.5035, 0.8351, 0.0112], ["N", 0.4917, 0.3266, 0.0115], ["N", 0.6778, 0.6644, 0.0114], ["N", 0.8274, 0.996, 0.0119], ["N", 0.6736, 0.1825, 0.0123], ["N", 0.839, 0.5043, 0.0106], ["N", 0.0055, 0.8479, 0.0115], ["N", 0.0113, 0.3325, 0.0112], ["Ga", 0.1654, 0.664, 0.0474], ["Ga", 0.3362, 0.0017, 0.0477], ["Ga", 0.1673, 0.1672, 0.0462], ["Ga", 0.332, 0.5013, 0.0476], ["Ga", 0.5003, 0.8333, 0.0466], ["Ga", 0.4988, 0.3302, 0.0474], ["Ga", 0.6702, 0.6682, 0.0474], ["Ga", 0.8328, 0.9976, 0.0476], ["Ga", 0.6659, 0.1688, 0.0478], ["Ga", 0.8343, 0.5008, 0.0461], ["Ga", 0.9986, 0.8351, 0.0473], ["Ga", 0.0038, 0.3356, 0.0473], ["N", 0.0, 0.5, 0.0588], ["N", 0.1667, 0.8333, 0.0588], ["N", 0.0, 0.0, 0.0588], ["N", 0.1667, 0.3333, 0.0588], ["N", 0.3333, 0.6667, 0.0588], ["N", 0.3333, 0.1667, 0.0588], ["N", 0.5, 0.5, 0.0588], ["N", 0.6667, 0.8333, 0.0588], ["N", 0.5, 0.0, 0.0588], ["N", 0.6667, 0.3333, 0.0588], ["N", 0.8333, 0.6667, 0.0588], ["N", 0.8333, 0.1667, 0.0588], ["Ga", 0.0, 0.5, 0.0944], ["Ga", 0.1667, 0.8333, 0.0944], ["Ga", 0.0, 0.0, 0.0944], ["Ga", 0.1667, 0.3333, 0.0944], ["Ga", 0.3333, 0.6667, 0.0944], ["Ga", 0.3333, 0.1667, 0.0944], ["Ga", 0.5, 0.5, 0.0944], ["Ga", 0.6667, 0.8333, 0.0944], ["Ga", 0.5, 0.0, 0.0944], ["Ga", 0.6667, 0.3333, 0.0944], ["Ga", 0.8333, 0.6667, 0.0944], ["Ga", 0.8333, 0.1667, 0.0944], ["N", 0.1667, 0.6667, 0.106], ["N", 0.3333, 1.0, 0.106], ["N", 0.1667, 0.1667, 0.106], ["N", 0.3333, 0.5, 0.106], ["N", 0.5, 0.8333, 0.106], ["N", 0.5, 0.3333, 0.106], ["N", 0.6667, 0.6667, 0.106], ["N", 0.8333, 1.0, 0.106], ["N", 0.6667, 0.1667, 0.106], ["N", 0.8333, 0.5, 0.106], ["N", 0.0, 0.8333, 0.106], ["N", 1.0, 0.3333, 0.106], ["Ga", 0.1667, 0.6667, 0.1416], ["Ga", 0.3333, 1.0, 0.1416], ["Ga", 0.1667, 0.1667, 0.1416], ["Ga", 0.3333, 0.5, 0.1416], ["Ga", 0.5, 0.8333, 0.1416], ["Ga", 0.5, 0.3333, 0.1416], ["Ga", 0.6667, 0.6667, 0.1416], ["Ga", 0.8333, 1.0, 0.1416], ["Ga", 0.6667, 0.1667, 0.1416], ["Ga", 0.8333, 0.5, 0.1416], ["Ga", 0.0, 0.8333, 0.1416], ["Ga", 1.0, 0.3333, 0.1416], ["N", 0.0, 0.5, 0.1532], ["N", 0.1667, 0.8333, 0.1532], ["N", 0.0, 0.0, 0.1532], ["N", 0.1667, 0.3333, 0.1532], ["N", 0.3333, 0.6667, 0.1532], ["N", 0.3333, 0.1667, 0.1532], ["N", 0.5, 0.5, 0.1532], ["N", 0.6667, 0.8333, 0.1532], ["N", 0.5, 0.0, 0.1532], ["N", 0.6667, 0.3333, 0.1532], ["N", 0.8333, 0.6667, 0.1532], ["N", 0.8333, 0.1667, 0.1532], ["Ga", 0.0, 0.5, 0.1888], ["Ga", 0.1667, 0.8333, 0.1888], ["Ga", 0.0, 0.0, 0.1888], ["Ga", 0.1667, 0.3333, 0.1888], ["Ga", 0.3333, 0.6667, 0.1888], ["Ga", 0.3333, 0.1667, 0.1888], ["Ga", 0.5, 0.5, 0.1888], ["Ga", 0.6667, 0.8333, 0.1888], ["Ga", 0.5, 0.0, 0.1888], ["Ga", 0.6667, 0.3333, 0.1888], ["Ga", 0.8333, 0.6667, 0.1888], ["Ga", 0.8333, 0.1667, 0.1888], ["N", 0.1667, 0.6667, 0.2004], ["N", 0.3333, 1.0, 0.2004], ["N", 0.1667, 0.1667, 0.2004], ["N", 0.3333, 0.5, 0.2004], ["N", 0.5, 0.8333, 0.2004], ["N", 0.5, 0.3333, 0.2004], ["N", 0.6667, 0.6667, 0.2004], ["N", 0.8333, 1.0, 0.2004], ["N", 0.6667, 0.1667, 0.2004], ["N", 0.8333, 0.5, 0.2004], ["N", 0.0, 0.8333, 0.2004], ["N", 1.0, 0.3333, 0.2004], ["H", 0.3333, 1.0, 0.2189], ["H", 0.1667, 0.1667, 0.2189], ["H", 0.3333, 0.5, 0.2189], ["H", 0.5, 0.8333, 0.2189], ["H", 0.6667, 0.6667, 0.2189], ["H", 0.6667, 0.1667, 0.2189], ["H", 0.8333, 0.5, 0.2189], ["H", 0.0, 0.8333, 0.2189], ["H", 1.0, 0.3333, 0.2189], ["Ca", 0.5232, 0.0089, 0.5666], ["O", 0.1921, 0.2982, 0.6441], ["O", 0.6483, 0.7742, 0.9669], ["La", 0.6111, 0.1507, 0.7355], ["Ca", 0.7555, 0.7897, 0.6128], ["O", 0.5377, 0.3349, 0.6445], ["O", 0.9937, 0.5409, 0.8146], ["La", 0.51, 0.8424, 0.9437], ["O", 0.9616, 0.7618, 0.8456], ["La", 0.8439, 0.3607, 0.7882], ["Ca", 0.8488, 0.8458, 0.9431], ["Ca", 0.1867, 0.0069, 0.5649], ["O", 0.0745, 0.6378, 0.9199], ["O", 0.4057, 0.6393, 0.9171], ["Ca", 0.0878, 0.4322, 0.8357], ["O", 0.4877, 0.1674, 0.698], ["Ca", 0.848, 0.3377, 0.5651], ["O", 0.4305, 0.9697, 0.919], ["Ca", 0.5195, 0.3452, 0.5668], ["O", 0.8149, 0.4896, 0.8767], ["O", 0.2551, 0.6157, 0.632], ["O", 0.6647, 0.3443, 0.8099], ["La", 0.3024, 0.7164, 0.8838], ["Ca", 0.3016, 0.1083, 0.7192], ["O", 0.8673, 0.6974, 0.6387], ["Ca", 0.3143, 0.0681, 0.9002], ["O", 0.8555, 0.3231, 0.6398], ["La", 0.9832, 0.7203, 0.8854], ["O", 0.5735, 0.5644, 0.8673], ["O", 0.6414, 0.389, 0.9667], ["Ca", 0.6034, 0.4035, 0.8914], ["O", 0.7426, 0.2681, 0.9209], ["Ca", 0.4794, 0.1491, 0.7924], ["O", 0.9762, 0.237, 0.5911], ["Ca", 0.6835, 0.9153, 0.664], ["Ca", 0.9064, 0.9862, 0.7114], ["O", 0.4216, 0.1388, 0.7526], ["La", 0.3712, 0.4989, 0.6246], ["O", 0.9693, 0.8883, 0.59], ["Ca", 0.1933, 0.3332, 0.5657], ["O", 0.1256, 0.0703, 0.6935], ["O", 0.1895, 0.0121, 0.6369], ["O", 0.6949, 0.9166, 0.8201], ["Ca", 0.927, 0.3825, 0.8916], ["O", 0.8194, 0.3399, 0.7429], ["O", 0.6303, 0.9058, 0.5912], ["Ca", 0.154, 0.8332, 0.9442], ["O", 0.5757, 0.7035, 0.6418], ["O", 0.1207, 0.1641, 0.859], ["O", 0.396, 0.1349, 0.543], ["Ca", 0.1894, 0.6682, 0.5664], ["O", 0.5878, 0.045, 0.9684], ["Ca", 0.9865, 0.9092, 0.6612], ["O", 0.0512, 0.4703, 0.5433], ["O", 0.053, 0.0841, 0.5434], ["Ca", 0.3387, 0.3778, 0.8656], ["O", 0.9308, 0.7147, 0.966], ["Ca", 0.686, 0.616, 0.6638], ["Ca", 0.7956, 0.0394, 0.7844], ["Ca", 0.1868, 0.1798, 0.9438], ["O", 0.3574, 0.9771, 0.8207], ["O", 0.7886, 0.8116, 0.6854], ["Ca", 0.7504, 0.1253, 0.6142], ["O", 0.8995, 0.0798, 0.7471], ["Ca", 0.9873, 0.1085, 0.8945], ["Ca", 0.0772, 0.7963, 0.6145], ["Ca", 0.6535, 0.0584, 0.8952], ["O", 0.092, 0.5768, 0.8664], ["O", 0.0815, 0.9594, 0.9184], ["O", 0.2242, 0.8771, 0.8732], ["O", 0.0506, 0.2871, 0.9199], ["Ca", 0.0854, 0.1206, 0.6135], ["O", 0.2907, 0.22, 0.5896], ["Ca", 0.5264, 0.1799, 0.9444], ["Ca", 0.5125, 0.4845, 0.9446], ["Ca", 0.9054, 0.0826, 0.8392], ["O", 0.6272, 0.2233, 0.5913], ["O", 0.7201, 0.4193, 0.5436], ["O", 0.763, 0.1286, 0.5439], ["Ca", 0.5646, 0.0022, 0.8348], ["O", 0.316, 0.5512, 0.8463], ["Ca", 0.6348, 0.2159, 0.6642], ["Ca", 0.4344, 0.8291, 0.62], ["O", 0.9352, 0.2321, 0.8092], ["Ca", 0.746, 0.4598, 0.6167], ["O", 0.9645, 0.5695, 0.5925], ["O", 0.102, 0.7934, 0.5444], ["Ca", 0.8674, 0.1983, 0.9453], ["O", 0.9683, 0.4262, 0.9656], ["O", 0.4196, 0.2219, 0.8695], ["O", 0.2955, 0.0826, 0.9666], ["Ca", 0.8598, 0.6713, 0.5659], ["O", 0.2963, 0.5333, 0.5866], ["Ca", 0.8429, 0.5082, 0.9422], ["O", 0.2598, 0.3804, 0.9663], ["O", 0.8468, 0.1691, 0.8713], ["Ca", 0.2511, 0.0547, 0.8476], ["Ca", 0.9483, 0.2658, 0.727], ["O", 0.3032, 0.707, 0.9667], ["O", 0.6594, 0.5768, 0.5903], ["Ca", 0.1421, 0.7486, 0.8316], ["Ca", 0.9733, 0.2296, 0.6601], ["O", 0.7231, 0.8019, 0.5431], ["Ca", 0.8498, 0.0067, 0.5652], ["O", 0.4176, 0.2852, 0.9231], ["O", 0.8406, 0.138, 0.6939], ["O", 0.3872, 0.7514, 0.5436], ["Ca", 0.516, 0.6678, 0.5656], ["O", 0.9745, 0.0546, 0.9662], ["O", 0.7087, 0.6127, 0.9214], ["O", 0.6479, 0.1146, 0.7772], ["O", 0.3181, 0.9093, 0.5929], ["O", 0.8794, 0.0189, 0.6398], ["Ca", 0.053, 0.4523, 0.6146], ["Ca", 0.6188, 0.7178, 0.8972], ["Ca", 0.3005, 0.1919, 0.663], ["Ca", 0.4075, 0.1279, 0.6133], ["O", 0.5338, 0.8592, 0.8681], ["O", 0.7454, 0.9484, 0.9175], ["Ca", 0.1774, 0.5062, 0.941], ["Ca", 0.5453, 0.7014, 0.8405], ["O", 0.4327, 0.4599, 0.5436], ["Ca", 0.7988, 0.527, 0.8372], ["O", 0.5738, 0.0198, 0.6432]]}, "structure_after_r2scan": {"lattice_angstrom": [[9.567, 5.524, 0.0], [-9.567, 5.524, 0.0], [0.0, 0.0, 55.033]], "sites_fractional": [["Ga", 0.009, 0.4958, 0.5121], ["Ga", 0.1539, 0.8232, 0.5123], ["Ga", 0.006, 0.0142, 0.5119], ["Ga", 0.1677, 0.3338, 0.5042], ["Ga", 0.3396, 0.6813, 0.5121], ["Ga", 0.3441, 0.1617, 0.5122], ["Ga", 0.4869, 0.4901, 0.5117], ["Ga", 0.6759, 0.828, 0.5119], ["Ga", 0.5005, 0.0004, 0.5045], ["Ga", 0.6723, 0.3476, 0.5121], ["Ga", 0.8332, 0.6668, 0.5043], ["Ga", 0.8199, 0.1578, 0.5119], ["N", 0.1676, 0.6664, 0.4989], ["N", 0.3258, 0.9883, 0.4982], ["N", 0.1792, 0.1706, 0.4983], ["N", 0.331, 0.5084, 0.4982], ["N", 0.5121, 0.8374, 0.4982], ["N", 0.501, 0.3328, 0.4988], ["N", 0.659, 0.6553, 0.498], ["N", 0.8342, 0.0002, 0.4989], ["N", 0.664, 0.1748, 0.4982], ["N", 0.8448, 0.5039, 0.4982], ["N", 0.9978, 0.841, 0.4985], ["N", 0.993, 0.3226, 0.4983], ["Ga", 0.1669, 0.6667, 0.4637], ["Ga", 0.3306, 0.9984, 0.4627], ["Ga", 0.1686, 0.1655, 0.4627], ["Ga", 0.3348, 0.5031, 0.4626], ["Ga", 0.5017, 0.8323, 0.4627], ["Ga", 0.5002, 0.3332, 0.4636], ["Ga", 0.6639, 0.6651, 0.4626], ["Ga", 0.8335, 0.0001, 0.4636], ["Ga", 0.6679, 0.1696, 0.4627], ["Ga", 0.835, 0.4988, 0.4626], ["Ga", 0.0016, 0.8362, 0.4628], ["Ga", 0.9973, 0.3319, 0.4627], ["N", 0.0, 0.5, 0.451], ["N", 0.1667, 0.8333, 0.451], ["N", 0.0, 0.0, 0.451], ["N", 0.1667, 0.3333, 0.451], ["N", 0.3333, 0.6667, 0.451], ["N", 0.3333, 0.1667, 0.451], ["N", 0.5, 0.5, 0.451], ["N", 0.6667, 0.8333, 0.451], ["N", 0.5, 0.0, 0.451], ["N", 0.6667, 0.3333, 0.451], ["N", 0.8333, 0.6667, 0.451], ["N", 0.8333, 0.1667, 0.451], ["Ga", 0.0, 0.5, 0.4154], ["Ga", 0.1667, 0.8333, 0.4154], ["Ga", 0.0, 0.0, 0.4154], ["Ga", 0.1667, 0.3333, 0.4154], ["Ga", 0.3333, 0.6667, 0.4154], ["Ga", 0.3333, 0.1667, 0.4154], ["Ga", 0.5, 0.5, 0.4154], ["Ga", 0.6667, 0.8333, 0.4154], ["Ga", 0.5, 0.0, 0.4154], ["Ga", 0.6667, 0.3333, 0.4154], ["Ga", 0.8333, 0.6667, 0.4154], ["Ga", 0.8333, 0.1667, 0.4154], ["N", 0.1667, 0.6667, 0.4038], ["N", 0.3333, 1.0, 0.4038], ["N", 0.1667, 0.1667, 0.4038], ["N", 0.3333, 0.5, 0.4038], ["N", 0.5, 0.8333, 0.4038], ["N", 0.5, 0.3333, 0.4038], ["N", 0.6667, 0.6667, 0.4038], ["N", 0.8333, 1.0, 0.4038], ["N", 0.6667, 0.1667, 0.4038], ["N", 0.8333, 0.5, 0.4038], ["N", 0.0, 0.8333, 0.4038], ["N", 1.0, 0.3333, 0.4038], ["Ga", 0.1667, 0.6667, 0.3683], ["Ga", 0.3333, 1.0, 0.3683], ["Ga", 0.1667, 0.1667, 0.3683], ["Ga", 0.3333, 0.5, 0.3683], ["Ga", 0.5, 0.8333, 0.3683], ["Ga", 0.5, 0.3333, 0.3683], ["Ga", 0.6667, 0.6667, 0.3683], ["Ga", 0.8333, 1.0, 0.3683], ["Ga", 0.6667, 0.1667, 0.3683], ["Ga", 0.8333, 0.5, 0.3683], ["Ga", 0.0, 0.8333, 0.3683], ["Ga", 1.0, 0.3333, 0.3683], ["N", 0.0, 0.5, 0.3566], ["N", 0.1667, 0.8333, 0.3566], ["N", 0.0, 0.0, 0.3566], ["N", 0.1667, 0.3333, 0.3566], ["N", 0.3333, 0.6667, 0.3566], ["N", 0.3333, 0.1667, 0.3566], ["N", 0.5, 0.5, 0.3566], ["N", 0.6667, 0.8333, 0.3566], ["N", 0.5, 0.0, 0.3566], ["N", 0.6667, 0.3333, 0.3566], ["N", 0.8333, 0.6667, 0.3566], ["N", 0.8333, 0.1667, 0.3566], ["Ga", 0.0, 0.5, 0.3211], ["Ga", 0.1667, 0.8333, 0.3211], ["Ga", 0.0, 0.0, 0.3211], ["Ga", 0.1667, 0.3333, 0.3211], ["Ga", 0.3333, 0.6667, 0.3211], ["Ga", 0.3333, 0.1667, 0.3211], ["Ga", 0.5, 0.5, 0.3211], ["Ga", 0.6667, 0.8333, 0.3211], ["Ga", 0.5, 0.0, 0.3211], ["Ga", 0.6667, 0.3333, 0.3211], ["Ga", 0.8333, 0.6667, 0.3211], ["Ga", 0.8333, 0.1667, 0.3211], ["N", 0.1667, 0.6667, 0.3094], ["N", 0.3333, 1.0, 0.3094], ["N", 0.1667, 0.1667, 0.3094], ["N", 0.3333, 0.5, 0.3094], ["N", 0.5, 0.8333, 0.3094], ["N", 0.5, 0.3333, 0.3094], ["N", 0.6667, 0.6667, 0.3094], ["N", 0.8333, 1.0, 0.3094], ["N", 0.6667, 0.1667, 0.3094], ["N", 0.8333, 0.5, 0.3094], ["N", 0.0, 0.8333, 0.3094], ["N", 1.0, 0.3333, 0.3094], ["H", 0.3333, 1.0, 0.2909], ["H", 0.1667, 0.1667, 0.2909], ["H", 0.3333, 0.5, 0.2909], ["H", 0.5, 0.8333, 0.2909], ["H", 0.6667, 0.6667, 0.2909], ["H", 0.6667, 0.1667, 0.2909], ["H", 0.8333, 0.5, 0.2909], ["H", 0.0, 0.8333, 0.2909], ["H", 1.0, 0.3333, 0.2909], ["Ga", 0.9892, 0.4857, 0.997], ["Ga", 0.1669, 0.8346, 0.0052], ["Ga", 0.9944, 0.0092, 0.9974], ["Ga", 0.1804, 0.3382, 0.9974], ["Ga", 0.3251, 0.6716, 0.9986], ["Ga", 0.3219, 0.1506, 0.9977], ["Ga", 0.5003, 0.4995, 0.0054], ["Ga", 0.6602, 0.8222, 0.9987], ["Ga", 0.5134, 0.0065, 0.9991], ["Ga", 0.6613, 0.3432, 0.9977], ["Ga", 0.8473, 0.6722, 0.9971], ["Ga", 0.8339, 0.1675, 0.0057], ["N", 0.1535, 0.659, 0.0116], ["N", 0.3409, 0.997, 0.012], ["N", 0.1658, 0.1669, 0.0108], ["N", 0.3365, 0.5097, 0.0117], ["N", 0.4985, 0.8323, 0.011], ["N", 0.4876, 0.3244, 0.0116], ["N", 0.6746, 0.6633, 0.0115], ["N", 0.823, 0.9936, 0.012], ["N", 0.6712, 0.1796, 0.0119], ["N", 0.8331, 0.501, 0.0106], ["N", 0.0028, 0.8445, 0.0113], ["N", 0.0084, 0.3316, 0.0113], ["Ga", 0.1646, 0.664, 0.0472], ["Ga", 0.3359, 0.0013, 0.0474], ["Ga", 0.1666, 0.1668, 0.0461], ["Ga", 0.3321, 0.5012, 0.0473], ["Ga", 0.4998, 0.8331, 0.0464], ["Ga", 0.4983, 0.3302, 0.0471], ["Ga", 0.6697, 0.6677, 0.0472], ["Ga", 0.8322, 0.9976, 0.0474], ["Ga", 0.6658, 0.1687, 0.0474], ["Ga", 0.8335, 0.5004, 0.046], ["Ga", 0.9985, 0.8349, 0.047], ["Ga", 0.0033, 0.3352, 0.047], ["N", 0.0, 0.5, 0.0588], ["N", 0.1667, 0.8333, 0.0588], ["N", 0.0, 0.0, 0.0588], ["N", 0.1667, 0.3333, 0.0588], ["N", 0.3333, 0.6667, 0.0588], ["N", 0.3333, 0.1667, 0.0588], ["N", 0.5, 0.5, 0.0588], ["N", 0.6667, 0.8333, 0.0588], ["N", 0.5, 0.0, 0.0588], ["N", 0.6667, 0.3333, 0.0588], ["N", 0.8333, 0.6667, 0.0588], ["N", 0.8333, 0.1667, 0.0588], ["Ga", 0.0, 0.5, 0.0944], ["Ga", 0.1667, 0.8333, 0.0944], ["Ga", 0.0, 0.0, 0.0944], ["Ga", 0.1667, 0.3333, 0.0944], ["Ga", 0.3333, 0.6667, 0.0944], ["Ga", 0.3333, 0.1667, 0.0944], ["Ga", 0.5, 0.5, 0.0944], ["Ga", 0.6667, 0.8333, 0.0944], ["Ga", 0.5, 0.0, 0.0944], ["Ga", 0.6667, 0.3333, 0.0944], ["Ga", 0.8333, 0.6667, 0.0944], ["Ga", 0.8333, 0.1667, 0.0944], ["N", 0.1667, 0.6667, 0.106], ["N", 0.3333, 1.0, 0.106], ["N", 0.1667, 0.1667, 0.106], ["N", 0.3333, 0.5, 0.106], ["N", 0.5, 0.8333, 0.106], ["N", 0.5, 0.3333, 0.106], ["N", 0.6667, 0.6667, 0.106], ["N", 0.8333, 1.0, 0.106], ["N", 0.6667, 0.1667, 0.106], ["N", 0.8333, 0.5, 0.106], ["N", 0.0, 0.8333, 0.106], ["N", 1.0, 0.3333, 0.106], ["Ga", 0.1667, 0.6667, 0.1416], ["Ga", 0.3333, 1.0, 0.1416], ["Ga", 0.1667, 0.1667, 0.1416], ["Ga", 0.3333, 0.5, 0.1416], ["Ga", 0.5, 0.8333, 0.1416], ["Ga", 0.5, 0.3333, 0.1416], ["Ga", 0.6667, 0.6667, 0.1416], ["Ga", 0.8333, 1.0, 0.1416], ["Ga", 0.6667, 0.1667, 0.1416], ["Ga", 0.8333, 0.5, 0.1416], ["Ga", 0.0, 0.8333, 0.1416], ["Ga", 1.0, 0.3333, 0.1416], ["N", 0.0, 0.5, 0.1532], ["N", 0.1667, 0.8333, 0.1532], ["N", 0.0, 0.0, 0.1532], ["N", 0.1667, 0.3333, 0.1532], ["N", 0.3333, 0.6667, 0.1532], ["N", 0.3333, 0.1667, 0.1532], ["N", 0.5, 0.5, 0.1532], ["N", 0.6667, 0.8333, 0.1532], ["N", 0.5, 0.0, 0.1532], ["N", 0.6667, 0.3333, 0.1532], ["N", 0.8333, 0.6667, 0.1532], ["N", 0.8333, 0.1667, 0.1532], ["Ga", 0.0, 0.5, 0.1888], ["Ga", 0.1667, 0.8333, 0.1888], ["Ga", 0.0, 0.0, 0.1888], ["Ga", 0.1667, 0.3333, 0.1888], ["Ga", 0.3333, 0.6667, 0.1888], ["Ga", 0.3333, 0.1667, 0.1888], ["Ga", 0.5, 0.5, 0.1888], ["Ga", 0.6667, 0.8333, 0.1888], ["Ga", 0.5, 0.0, 0.1888], ["Ga", 0.6667, 0.3333, 0.1888], ["Ga", 0.8333, 0.6667, 0.1888], ["Ga", 0.8333, 0.1667, 0.1888], ["N", 0.1667, 0.6667, 0.2004], ["N", 0.3333, 1.0, 0.2004], ["N", 0.1667, 0.1667, 0.2004], ["N", 0.3333, 0.5, 0.2004], ["N", 0.5, 0.8333, 0.2004], ["N", 0.5, 0.3333, 0.2004], ["N", 0.6667, 0.6667, 0.2004], ["N", 0.8333, 1.0, 0.2004], ["N", 0.6667, 0.1667, 0.2004], ["N", 0.8333, 0.5, 0.2004], ["N", 0.0, 0.8333, 0.2004], ["N", 1.0, 0.3333, 0.2004], ["H", 0.3333, 1.0, 0.2189], ["H", 0.1667, 0.1667, 0.2189], ["H", 0.3333, 0.5, 0.2189], ["H", 0.5, 0.8333, 0.2189], ["H", 0.6667, 0.6667, 0.2189], ["H", 0.6667, 0.1667, 0.2189], ["H", 0.8333, 0.5, 0.2189], ["H", 0.0, 0.8333, 0.2189], ["H", 1.0, 0.3333, 0.2189], ["Ca", 0.4979, 0.9964, 0.5667], ["O", 0.1598, 0.2837, 0.6436], ["O", 0.6328, 0.7645, 0.9671], ["La", 0.5654, 0.1245, 0.7362], ["Ca", 0.7297, 0.7792, 0.6123], ["O", 0.5064, 0.3198, 0.6447], ["O", 0.947, 0.5119, 0.8147], ["La", 0.4909, 0.8294, 0.944], ["O", 0.9255, 0.738, 0.8461], ["La", 0.7946, 0.3311, 0.7885], ["Ca", 0.8305, 0.8343, 0.9423], ["Ca", 0.1679, 0.9976, 0.565], ["O", 0.0528, 0.6229, 0.9194], ["O", 0.3882, 0.6217, 0.919], ["Ca", 0.0491, 0.4035, 0.834], ["O", 0.4459, 0.1411, 0.6981], ["Ca", 0.8315, 0.3302, 0.5651], ["O", 0.3832, 0.9388, 0.9205], ["Ca", 0.5014, 0.3357, 0.5667], ["O", 0.78, 0.4659, 0.876], ["O", 0.2264, 0.6015, 0.6313], ["O", 0.619, 0.3228, 0.8093], ["La", 0.264, 0.7045, 0.8874], ["Ca", 0.2579, 0.0829, 0.7189], ["O", 0.8366, 0.6831, 0.6381], ["Ca", 0.2831, 0.0523, 0.8999], ["O", 0.8255, 0.3088, 0.639], ["La", 0.9405, 0.6963, 0.8856], ["O", 0.5327, 0.5397, 0.8664], ["O", 0.6262, 0.3777, 0.9666], ["Ca", 0.5653, 0.3807, 0.8898], ["O", 0.7126, 0.2463, 0.9203], ["Ca", 0.429, 0.1253, 0.7924], ["O", 0.9538, 0.2269, 0.5906], ["Ca", 0.6516, 0.903, 0.6631], ["Ca", 0.8617, 0.9649, 0.711], ["O", 0.3764, 0.1159, 0.7523], ["La", 0.3418, 0.4836, 0.624], ["O", 0.9462, 0.8778, 0.5896], ["Ca", 0.1702, 0.3222, 0.566], ["O", 0.0848, 0.0556, 0.6932], ["O", 0.1586, 0.9979, 0.6367], ["O", 0.6476, 0.8916, 0.8203], ["Ca", 0.8971, 0.3638, 0.8908], ["O", 0.7715, 0.3165, 0.7431], ["O", 0.6085, 0.8945, 0.5904], ["Ca", 0.1411, 0.8239, 0.9428], ["O", 0.544, 0.6898, 0.6403], ["O", 0.0805, 0.1382, 0.8576], ["O", 0.3798, 0.1272, 0.5433], ["Ca", 0.1739, 0.661, 0.5666], ["O", 0.5794, 0.0406, 0.9677], ["Ca", 0.9536, 0.8937, 0.6609], ["O", 0.0379, 0.463, 0.5435], ["O", 0.0402, 0.0803, 0.5433], ["Ca", 0.3041, 0.3497, 0.8599], ["O", 0.9138, 0.7048, 0.9655], ["Ca", 0.652, 0.6002, 0.6627], ["Ca", 0.7418, 0.0082, 0.784], ["Ca", 0.1643, 0.1668, 0.9438], ["O", 0.3082, 0.9469, 0.8206], ["O", 0.7516, 0.7948, 0.6842], ["Ca", 0.7216, 0.1123, 0.6137], ["O", 0.8337, 0.0532, 0.7457], ["Ca", 0.9605, 0.0929, 0.8943], ["Ca", 0.0502, 0.7832, 0.6145], ["Ca", 0.6252, 0.0398, 0.8945], ["O", 0.0686, 0.5552, 0.866], ["O", 0.0562, 0.95, 0.9187], ["O", 0.1863, 0.8563, 0.8746], ["O", 0.0244, 0.2703, 0.9204], ["Ca", 0.0578, 0.1066, 0.6133], ["O", 0.2675, 0.2097, 0.5898], ["Ca", 0.5033, 0.1686, 0.9444], ["Ca", 0.4839, 0.4768, 0.9422], ["Ca", 0.861, 0.0573, 0.8387], ["O", 0.603, 0.2119, 0.5908], ["O", 0.7068, 0.4146, 0.5435], ["O", 0.7526, 0.1236, 0.5432], ["Ca", 0.5126, 0.9724, 0.8346], ["O", 0.2789, 0.5073, 0.8382], ["Ca", 0.6003, 0.1971, 0.6648], ["Ca", 0.4076, 0.8115, 0.6193], ["O", 0.8858, 0.2024, 0.8085], ["Ca", 0.7208, 0.4465, 0.6169], ["O", 0.9395, 0.5567, 0.5923], ["O", 0.0914, 0.7877, 0.5438], ["Ca", 0.8357, 0.1794, 0.9447], ["O", 0.9488, 0.4152, 0.9659], ["O", 0.382, 0.1948, 0.868], ["O", 0.2807, 0.0756, 0.967], ["Ca", 0.8356, 0.6589, 0.5662], ["O", 0.2814, 0.5276, 0.5857], ["Ca", 0.8222, 0.498, 0.9422], ["O", 0.2459, 0.3719, 0.9659], ["O", 0.8159, 0.1496, 0.8715], ["Ca", 0.2014, 0.0205, 0.8476], ["Ca", 0.8987, 0.2436, 0.7264], ["O", 0.286, 0.694, 0.967], ["O", 0.6363, 0.5649, 0.5897], ["Ca", 0.1029, 0.716, 0.8321], ["Ca", 0.9407, 0.2125, 0.6597], ["O", 0.7102, 0.794, 0.5431], ["Ca", 0.8327, 0.9987, 0.5649], ["O", 0.3957, 0.2715, 0.9226], ["O", 0.7994, 0.1178, 0.6923], ["O", 0.3748, 0.749, 0.5434], ["Ca", 0.4996, 0.6596, 0.5653], ["O", 0.9587, 0.0426, 0.9664], ["O", 0.6933, 0.6058, 0.9196], ["O", 0.597, 0.0889, 0.778], ["O", 0.2933, 0.8965, 0.5924], ["O", 0.8482, 0.0036, 0.6388], ["Ca", 0.0244, 0.4385, 0.6151], ["Ca", 0.5876, 0.7, 0.8957], ["Ca", 0.2665, 0.1776, 0.663], ["Ca", 0.3829, 0.1151, 0.6138], ["O", 0.4908, 0.8326, 0.8689], ["O", 0.7175, 0.9328, 0.9173], ["Ca", 0.1543, 0.4879, 0.9417], ["Ca", 0.4991, 0.6748, 0.8392], ["O", 0.4207, 0.4533, 0.5429], ["Ca", 0.7573, 0.5037, 0.8366], ["O", 0.5414, 0.0067, 0.642]]}, "definitions": "The barrier for holes is the channel's valence edge less the insulator's, and that for electrons is the insulator's conduction edge less the channel's. By our own rule, the glass's valence edge passes over one filled level for every 20 anions, which in oxides usually puts it 0.2 to 0.7 eV under the highest, and with nitrogen can put it further. Its conduction edge passes over up to as many empty levels that are spread over fewer than ten atoms.", "notes_on_the_results": {"caveats": ["Half or more of this design's stacks partly crystallised, so its mean barriers aren't those of a wholly amorphous insulator."]}, "run_times": ["r²SCAN and HSE06 on the channel's crystal (4 atoms): 11 s on 16 vCPUs (Intel Xeon).", "melt, quench and vibrations of the glass with PET-MAD, 6 runs (115 atoms): 1,669 to 2,412 s each on 4 vCPUs (AMD EPYC).", "r²SCAN relaxation of the glass in the DFT code, 6 runs (115 atoms): 158 to 982 s each on 16 vCPUs (Intel Xeon).", "levels of the glass in the DFT code, once with HSE06 and twice with dielectric-dependent PBE0, 6 runs (115 atoms): 371 to 755 s each on 16 vCPUs (AMD EPYC, Intel Xeon).", "melt and quench of the insulator on the channel with PET-MAD, 10 runs (292 atoms): 923 to 1,870 s each on 16 vCPUs (AMD EPYC, Intel Xeon).", "r²SCAN relaxation of the stack in the DFT code, 10 runs (382 atoms): 639 to 1,690 s each on 16 vCPUs (Intel Xeon)."]}